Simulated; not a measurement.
{"formula": "Ca2LaUS6", "space_group": "R3", "property": "refractive index and optical absorption", "method": {"name": "r²SCAN+rVV10 by independent particles, moved to HSE06's gap, without excitons, local fields, phonons or spin–orbit coupling", "program": "dft", "known_error": "We have no test on magnets, and in our tests on 54 other crystals with direct gaps over 1.2 eV, it missed the refractive index measured below the gap by 3% on average."}, "notes": ["Spin–orbit coupling, which is left out, splits a partly filled f shell, and may change the gap and this spectrum markedly.", "The onsets share the error of HSE06's gap. We have no test on such magnets, and in our tests on four magnetic dioxides of actinides HSE06 missed the measured gap by 0.3 eV on average.", "The remaining notes are on the crystal's structure and ground state.", "A partly filled 5f shell has several states in r²SCAN, and a calculation can end in one that is up to 0.1 eV per atom above the lowest, with another gap and another ranking of the magnetic orders.", "The ground state's moments on uranium are the spins alone, without the orbital moments that spin–orbit coupling brings. The real moments on uranium, and their order, may be quite different, or they may vanish.", "r²SCAN puts the filled 5f levels of uranium too high and the empty ones too low, so the real gap may be much wider than r²SCAN's.", "With spin–orbit coupling a gap in r²SCAN+rVV10 is usually too narrow, so it needn't be nearer the real one than the gap without.", "r²SCAN+rVV10 can choose the wrong magnetic order, or give one to a crystal that really has none."], "values": {"refractive_index_at_long_wavelengths": 2.3, "electronic_permittivity": 5.3, "refractive_index_at_589_nm": 2.43, "refractive_index_at_589_nm_by_polarisation": {"across c": 2.43, "along c": 2.44}, "birefringence_at_long_wavelengths": 0.0, "birefringence_at_589_nm": 0.006, "abbe_number": 12, "onset_of_direct_absorption_at_1_per_μm_eV": 3.36, "onset_above_band_gap_eV": 0.54, "onset_of_direct_absorption_at_10_per_μm_eV": 3.45, "direct_absorption_at_589_nm_per_μm": 0, "efficiency_of_an_ideal_solar_cell_0.5_μm_thick_by_direct_absorption_percent": 2.5}, "structure": {"cell": {"a": 7.034, "c": 18.548}, "sites": [["Ca", "3a", 0, 0, 0], ["Ca", "3a", 0, 0, 0.4904], ["La", "3a", 0, 0, 0.2047], ["U", "3a", 0, 0, 0.6938], ["S", "9b", 0.0388, 0.3384, 0.7666], ["S", "9b", 0.0439, 0.6613, 0.2695]], "relaxed_in": "r²SCAN+rVV10", "starting_structure": "a calculated one from the Alexandria database"}, "ground_state": {"method": "r²SCAN+rVV10", "program": "dft", "energy_above_hull_meV_per_atom": 104, "magnetic_order": "antiferromagnetic"}, "notes_on_the_results": {"notes": ["Every transition is moved up by 1.35 eV, which makes the least direct gap 2.82 eV, as in HSE06. That is also its band gap.", "The transition across r²SCAN+rVV10's least direct gap is forbidden or nearly so: its Kane energy 2|p|²/m is under 0.01 eV. The first transition at that point whose mean Kane energy is 1 eV or more lies 2.93 eV higher.", "Direct absorption that is under 1 per μm, but can still matter in a thick piece, begins at the least direct gap of 2.82 eV.", "The polarisations' onsets lie close together: their spread, from where one reaches 1 per μm to where all do, is 0.01 eV.", "Up to 10 eV, the mean ε₂, smoothed by 0.1 eV, has peaks of 5.6 at 3.9 eV, 8.1 at 6.0 eV, 5.1 at 7.8 eV and 5.6 at 9.2 eV.", "Sunlight (AM1.5G) offers 3.0 mA/cm² above the band gap of 2.82 eV, of which a film 500 nm thick on a mirror, with no reflection at its front, absorbs 1.1. With only the radiative loss of a perfect absorber with that gap, a film's efficiency would be 2.5%.", "In a magnet one shift for all transitions is crude, and those within an ion's own shell, which colour many such crystals, are missing. With uranium, spin–orbit coupling could lower the edge by anything from almost nothing to about 1.2 eV, and no value from this spectrum is corrected for that. If p, d or f levels of uranium form a band edge, spin–orbit coupling mixes them, which can brighten a weak or forbidden transition, though not one that parity forbids. r²SCAN+rVV10 misplaces the f levels of La and uranium, so the transitions from or to them are unreliable.", "The remaining notes are on the crystal's structure and ground state.", "The spins lie 7.0 Å or more apart and hardly couple, so they would be paramagnetic at all but the lowest temperatures."]}, "run_times": {"this_property": ["HSE06 single point with band energies (20 atoms, 16 k-points, bands at 3 k-points, spin-polarised): 6.8 min on 16 vCPUs (Intel Xeon).", "HSE06 single point with band energies (20 atoms, 16 k-points, bands at 3 k-points, spin-polarised): 2.4 min on 32 vCPUs (AMD EPYC).", "PBEsol+U single point, 2 runs (20 atoms, 4 k-points, spin-polarised): 11 to 14 s each on 4 vCPUs (Intel Xeon).", "PBEsol+U search for the lowest filling of the orbitals (20 atoms, 4 k-points, spin-polarised, light settings): 15 s on 4 vCPUs (Intel Xeon).", "r²SCAN+rVV10 single point with independent-particle optics, 2 runs (20 atoms, 81 k-points, spin-polarised): 64 s (1 k-point for the optics, 99 empty bands) and 16 min (163 empty bands, k·p interpolation between the k-points) on 16 vCPUs (AMD EPYC).", "Together these used 7.8 vCPU-hours."]}}